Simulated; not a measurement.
{"formula": "Bi6SiTe10", "space_group": "R-3m", "property": "relaxed structure and formation energy", "method": {"name": "r²SCAN+rVV10", "program": "dft", "known_error": "On layered crystals in our tests, it missed measured formation enthalpies by 0.08 eV per atom and volumes by 1.9% on average. Its competing phases and elements may have used any of our builds. Put on one zero, their energies agreed within 0.13 meV per atom in nine of ten, but about one magnetic run in fifty ended in another state."}, "notes": ["The hull is built from a list of measured and predicted phases of these elements, in the same method. Most of those were relaxed by a learned potential and then loosely by DFT, which in a few left the potential's cell as it was.", "Without spin–orbit coupling, which lowers free atoms of Tl, Pb, Bi and Po, the cohesive energy is too high.", "A label such as Bi1 counts that element's sites, in the structure's order.", "The formation energy is relative to rhombohedral Bi, diamond Si and trigonal Te.", "Our list of phases has no other structure of this formula, so none was compared.", "Without spin–orbit coupling, the gap in r²SCAN+rVV10 of a compound of Pb, Bi or Po can be far wider than the real one, as it is in PbTe and Bi₂Te₃.", "With spin–orbit coupling a gap in r²SCAN+rVV10 is usually too narrow, so it needn't be nearer the real one than the gap without."], "caution": "Some of these results are doubtful; see the notes after them.", "structure": {"cell": {"a": 4.353, "c": 104.715}, "sites": [["Bi", "6c", 0, 0, 0.2368], ["Bi", "6c", 0, 0, 0.2984], ["Bi", "6c", 0, 0, 0.4692], ["Si", "3a", 0, 0, 0], ["Te", "6c", 0, 0, 0.0515], ["Te", "6c", 0, 0, 0.1162], ["Te", "6c", 0, 0, 0.181], ["Te", "6c", 0, 0, 0.3482], ["Te", "6c", 0, 0, 0.4133]], "relaxed_in": "r²SCAN+rVV10", "before_relaxation": {"source": "a guess, made by putting other elements into another crystal's structure, and relaxing or resizing it with learned potentials", "space_group": "R-3m", "cell": {"a": 4.364, "c": 108.425}, "sites": [["Bi", "6c", 0, 0, 0.2363], ["Bi", "6c", 0, 0, 0.2991], ["Bi", "6c", 0, 0, 0.4688], ["Si", "3a", 0, 0, 0], ["Te", "6c", 0, 0, 0.0502], ["Te", "6c", 0, 0, 0.1162], ["Te", "6c", 0, 0, 0.1819], ["Te", "6c", 0, 0, 0.3478], ["Te", "6c", 0, 0, 0.4143]]}}, "values": {"formation_energy_eV_per_atom": -0.2, "energy_above_hull_meV_per_atom": 53, "cohesive_energy_eV_per_atom": 2.86, "band_gap_eV": 0.74, "gap_is_direct": true, "least_direct_gap_eV": 0.74, "density_g_per_cm3": 7.42, "volume_Å3_per_atom": 33.69, "magnetic_order": "none", "formation_energy_with_spin_orbit_eV_per_atom": -0.132, "band_gap_with_spin_orbit_eV": 0.0, "states_at_fermi_level_with_spin_orbit_per_eV_per_atom": null, "dimensions_of_bonding": 2, "is_polar": false, "nearest_neighbours_Å": {"Si–Te": 2.96, "Bi–Te": 3.05}, "neighbours": {"Bi1, Bi2 and Bi3": "6 Te at 3.05 to 3.27 Å [BiTe₆ octahedron, angles 83 to 93°]", "Si": "6 Te at 2.96 Å [SiTe₆ octahedron, angles 85 to 95°]", "Te1, Te3 and Te5": "3 Bi at 3.05 to 3.06 Å", "Te2": "6 Bi at 3.25 Å", "Te4": "3 Si at 2.96 Å and 3 Bi at 3.27 Å"}, "lowest_mixture_of_other_formulas": [{"formula": "Bi2Te3", "space_group": "R-3m", "share_of_atoms": 0.784, "formation_energy_eV_per_atom": -0.268, "structure_is_from": "the Materials Project"}, {"formula": "BiSiTe3", "space_group": "R-3", "share_of_atoms": 0.196, "formation_energy_eV_per_atom": -0.221, "structure_is_from": "OQMD"}, {"formula": "Si", "share_of_atoms": 0.02}], "energy_above_that_mixture_meV_per_atom": 53}, "notes_on_the_results": {"notes": ["A learned potential took the relaxation's first steps, and DFT finished it. Its relaxation looked for no distortion of lower symmetry, except any that an order of spins or orbitals brings. A separate calculation of its harmonic phonons, in the same method, gave an imaginary mode. That may mean that the crystal would distort at 0 K. These values are for the structure as given.", "The values with spin–orbit coupling rest on a further run, with no atom moved. All the others leave it out. In our tests on four compounds of Pb, formation energies lay 0.12 eV per atom below measured enthalpies on average without the coupling, and 0.03 below with it. Its states at the Fermi level have no value with spin–orbit coupling, since the mesh of k-points doesn't resolve so few.", "Through their 6 Te, Bi1 and Bi3 each share edges with 9 Bi, and corners with 3 Bi (Bi–Te–Bi 180°). Through its 6 Te, Bi2 shares edges with 6 Bi and 3 Si, and corners with 3 Si. Through its 6 Te, Si shares edges with 6 Bi and 6 Si, and corners with 6 Bi.", "The strongest bonds, judged by their lengths, form layers, and the shortest contact between those is Te–Te at 3.90 Å.", "No moments survive from a start with parallel spins.", "The band gap is direct, at the zone-boundary point k = (0, 0, 1.5). Here k is in the reciprocal axes of the conventional cell.", "With spin–orbit coupling any gap is at most 0.03 eV."]}, "run_times": {"relaxation_and_ground_state": ["The learned potential PET-MAD, first guess at the structure, which DFT may not use (17 atoms): 14 s on 4 vCPUs (Intel Xeon).", "r²SCAN+rVV10 single point (17 atoms, 49 k-points, spin-polarised): 10 s on 16 vCPUs (AMD EPYC).", "r²SCAN+rVV10 single point (17 atoms, 49 k-points): 14 s on 4 vCPUs (AMD EPYC).", "r²SCAN+rVV10 relaxation, 2 runs (17 atoms): 12 s (100 k-points, 4 steps) and 14 s (49 k-points, 7 steps) on 16 vCPUs (AMD EPYC).", "r²SCAN+rVV10 single point with band energies (17 atoms, 49 k-points, bands at 35 k-points): 13 s on 16 vCPUs (AMD EPYC).", "r²SCAN+rVV10 single point with band energies (17 atoms, 49 k-points, bands at 3 k-points): 24 s on 4 vCPUs (Intel Xeon).", "r²SCAN+rVV10+SOC single point with band energies (17 atoms, 49 k-points, bands at 9 k-points): 25 s on 16 vCPUs (AMD EPYC).", "r²SCAN+rVV10+SOC single point with density of states (17 atoms, 49 k-points, 392-point k-mesh for the density of states): 7.0 min on 16 vCPUs (AMD EPYC).", "Together these used 2.3 vCPU-hours."]}}